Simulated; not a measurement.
{"formula": "Y2CoAs", "space_group": "Amm2", "property": "altermagnetism and spin splitting", "method": {"name": "r²SCAN", "program": "dft", "known_error": "Its classing of a given order agreed with a second analysis for all 137 antiferromagnets in our tests, so it is as sure as the calculated order and structure."}, "notes": ["The remaining notes are on the crystal's structure and ground state.", "r²SCAN puts the magnetic metals Cr, Fe and Co too low in energy beside many of their compounds, so one that has been made can seem unstable, most of all where that element is among its competing phases.", "r²SCAN can give a metal moments that are too large, or that the real one lacks, and can choose the wrong order."], "caution": "The crystal's structure or ground state is in some doubt; see the notes after the results.", "values": {"is_altermagnet": false, "largest_spin_moment_within_a_sphere_μB": 1.55}, "structure": {"cell": {"a": 4.09, "b": 3.946, "c": 10.733}, "sites": [["Y", "2a", 0, 0, 0], ["Y", "2b", 0.5, 0, 0.281], ["Co", "2a", 0, 0, 0.723], ["As", "2b", 0.5, 0, 0.5689]], "relaxed_in": "r²SCAN", "starting_structure": "a calculated one from the Alexandria database"}, "ground_state": {"method": "r²SCAN", "program": "dft", "energy_above_hull_meV_per_atom": 97, "magnetic_order": "antiferromagnetic"}, "notes_on_the_results": {"notes": ["In the calculated order, spins are parallel out to 3.95 Å, and opposed in half of the Co–Co pairs at 4.09 Å and in half at 5.68 Å. The real crystal's pattern can be another.", "It isn't an altermagnet, since a translation takes one spin's atoms to the other's, which makes the two spins' bands the same at every k-point. None of the orders that were searched is one.", "The remaining notes are on the crystal's structure and ground state.", "In its magnetic order, a distortion shifts atoms by up to 0.02 Å, which is averaged out in the structure that is given."]}}